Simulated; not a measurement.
{"title": "Diffusion of Mo through Ru₂Al₃, by Ru vacancies", "series": ["Guests in Ru₂Al₃, on the Ru site", "Mo in intermetallic compounds, on a host atom's site"], "method": "Plane-wave PAW DFT in our DFT code, in a neutral periodic cell of the ideal crystal, of fixed size, at 0 K, with no zero-point energy or spin–orbit coupling. The learned potential PET-MAD-S 1.6 proposed starting structures, and gives none of the values. r²SCAN relaxed them with quicker settings: a 2×2×2 k-mesh, a smearing of 0.2 eV, coarser grids, larger cores for a host's late metals, and plane waves that fade out around 390 eV. r²SCAN's energies are single points at those structures, on a 5×5×5 mesh (interpolated from a coarser one) with that cutoff at 450 eV and a search for lower electronic and magnetic states, and are extrapolated from a smearing of 0.1 eV to none. PBEsol, RPBE and optB86b-vdW gave single points on the coarse mesh, with spin only where r²SCAN has moments and with those structures stretched to each one's own lattice, and take r²SCAN's correction for the mesh.", "search": "The potential found 18 forms and tried 67 paths between them. r²SCAN then made 19 relaxations, screened the saddles that could matter by single points, and made 9 climbing-image elastic bands, from bent starts. No saddle's vibrations were calculated. The search allows one vacancy, within 5.5 Å of the guest, and at most one host atom on a wrong site, so it leaves out clusters of vacancies. This is diffusion through the perfect lattice, while in a real film grain boundaries are often much faster.", "definitions": "The migration barrier is the highest saddle of the lowest path found on which the guest can travel without end, over the defect's lowest form. The pair has to travel as a whole, so the vacancy must also get round the guest, or leave it and come back. A binding energy is positive where the two attract. The activation energies are the highest saddle over the lone guest on its site, with and without the cost of making the vacancy, and hold at low temperature while few guests are paired. But where a vacancy costs less than the binding energy, most guests on these sites are paired in equilibrium, so the one with equilibrium vacancies counts from the pair, and equals the migration barrier. Clusters aren't allowed for. A guest that prefers another sort of site has to pay that difference too. A removed host atom goes to a reservoir at either of two limits. Each is where the host meets that pure element (hexagonal close-packed Ru; face-centred cubic Al) or, if that comes first, where the other element's vacancies cost nothing. Each method has its own limits, which are named as in r²SCAN. These are outer bounds, which ignore antisites, the host's other compounds and any that the guest would form. A relaxation volume is by how much the defect would swell the crystal at a fixed shape (which the bulk modulus also assumes), and directions are on the conventional cell's three axes.", "known_errors": "Against measurements, the main method's activation energies with equilibrium vacancies, taken at a pure element's chemical potential or midway between the two and not at these records' narrower limits, were 51% off on average (2.25 eV, and at worst 101% too high, for Mo in MoSi₂) for 10 cases in TiC, ZrC, NbC, NiAl, MoSi₂, TiSi₂, CoSi₂ and TiN, and 9 were too high. That misses our mark for the values. The other functionals erred alike. The cell's size and the search's limits explain a part. The rest, which wasn't tested, is probably that real samples are off stoichiometry, and diffuse by clusters of defects or along boundaries. So diffusion in a real film may be many decades faster. The barrier wasn't checked apart from the other terms. In tests, a final mesh 1.6 times as dense moved 9 barriers by 0.01 eV on average (0.4% of their size, and 0.03 eV at most), and 21 vacancies' formation energies by 0.03 eV on average (1.4% of their size, and 0.13 eV at most). Cells of twice the size moved 14 barriers by 0.09 eV on average (3.0% of their size, and 0.39 eV at most), and 12 vacancies' formation energies by 0.07 eV on average (2.3% of their size, and 0.29 eV at most). VASP in our DFT code's place moved 7 barriers by 0.01 eV on average (0.3% of their size, and 0.02 eV at most), and 4 vacancies' formation energies by 0.01 eV on average (0.3% of their size, and 0.02 eV at most). The search can miss a lower path or form. Of 53 routes that a test searched again, twice as hard and with other potentials, 4 ended with a saddle or a resting form over 0.1 eV lower, and 2 with one that much higher, by up to 23% of the barrier. Binding energies are less sure in proportion. The denser mesh moved 7 of them by 0.03 eV on average (9% of their size, and 0.06 eV at most), and the larger cells moved 10 by 0.04 eV (10%, and 0.14 eV at most).", "doubts": ["Some of these results are doubtful; see the notes after them."], "host": {"name": "Ru₂Al₃", "structure": "Os₂Al₃ type", "space_group": "I4/mmm (139)", "r²SCAN lattice constants, Å": [3.077, 3.077, 14.287], "r²SCAN bulk modulus, GPa": 194, "supercell": "125 sites, at least 13.01 Å from their images", "formation energy, eV per atom": {"r²SCAN": -0.77, "PBEsol": -0.67, "RPBE": -0.67, "optB86b-vdW": -0.67}, "r²SCAN mean Bader charges, e": {"Ru": -2.96, "Al": 1.98}, "r²SCAN chemical potentials, in eV from the pure elements'": {"Ru-rich": {"Ru": 0.0, "Al": -1.28}, "Al-rich": {"Ru": -1.91, "Al": 0.0}}}, "values": {"migration barrier, eV": {"r²SCAN": 3.17, "PBEsol": 3.22, "RPBE": 2.97, "optB86b-vdW": 3.06}, "vacancy's formation energy, eV": {"against pure Ru": {"r²SCAN": 2.63, "PBEsol": 2.42, "RPBE": 2.33, "optB86b-vdW": 2.38}, "Ru-rich": {"r²SCAN": 2.63, "PBEsol": 2.42, "RPBE": 2.33, "optB86b-vdW": 2.38}, "Al-rich": {"r²SCAN": 0.71, "PBEsol": 0.74, "RPBE": 0.64, "optB86b-vdW": 0.71}}, "activation energy with equilibrium vacancies, eV": {"Ru-rich": {"r²SCAN": 5.56, "PBEsol": 5.39, "RPBE": 5.05, "optB86b-vdW": 5.18}, "Al-rich": {"r²SCAN": 3.64, "PBEsol": 3.71, "RPBE": 3.36, "optB86b-vdW": 3.51}}, "binding energy of the lowest pair, eV": {"r²SCAN": 0.25, "PBEsol": 0.25, "RPBE": 0.25, "optB86b-vdW": 0.26}, "activation energy at a fixed concentration of vacancies, eV": {"r²SCAN": 2.93, "PBEsol": 2.97, "RPBE": 2.72, "optB86b-vdW": 2.8}, "r²SCAN binding energy of a pair 5.3 Å apart, partly with the quicker settings, eV": -0.01, "the path's highest hop that moves the guest": {"in which": "the guest moves 3.16 Å", "its top over the lowest pair, eV": {"r²SCAN": 2.44, "PBEsol": 2.6, "RPBE": 2.38, "optB86b-vdW": 2.48}}, "directions": "That barrier is for travel within the (0 0 1) plane or any equivalent. A vacancy that goes further than 5.5 Å from the guest wasn't tried, and might open more directions at that barrier.", "migration barrier in all three dimensions (an upper bound), eV": {"r²SCAN": 7.51, "PBEsol": 7.48, "RPBE": 6.96, "optB86b-vdW": 7.17}, "agreement": "r²SCAN, PBEsol, RPBE and optB86b-vdW put the migration barrier from 2.97 to 3.22 eV, a spread of 8% of r²SCAN's value."}, "rates": {"about": "Each is log₁₀ of a rate in s⁻¹, as ν exp(−E/kT) with that functional's energy. ν is 3.9 THz, the frequency in a sine-shaped well of the limiting hop's r²SCAN height, length and mass. That leaves out the entropy and the number of equivalent hops, which can add two or more decades, and an error of 0.1 eV is 0.75 decades at 400 °C.", "one pair's passages over the highest saddle": {"100 °C": {"r²SCAN": -30.3, "PBEsol": -30.9, "RPBE": -27.5, "optB86b-vdW": -28.7}, "400 °C": {"r²SCAN": -11.2, "PBEsol": -11.5, "RPBE": -9.6, "optB86b-vdW": -10.3}, "800 °C": {"r²SCAN": -2.3, "PBEsol": -2.5, "RPBE": -1.3, "optB86b-vdW": -1.8}}}, "the lowest form, in r²SCAN": {"form": "The guest is on a site of Ru, 0.34 Å from its centre. Empty site: Ru (4.1 Å from the guest).", "guest's nearest atoms' distances, Å": {"Ru": [2.46, 3.08, 3.1, 3.11, 3.12], "Al": [2.63, 2.63, 2.67, 2.67, 2.7, 2.7, 2.71, 2.71]}, "guest's Bader charge, e": -1.19, "guest's Bader volume, Å³": 21.0, "guest's moment, μB": 0.0, "relaxation volume, Å³": 3.7, "atoms around the guest (x y z from it, Å)": "Ru 0.00 -0.06 -2.46; Al 1.70 1.64 -1.15; Al -1.70 1.64 -1.15; Al 1.69 -1.70 -1.17; Al -1.69 -1.70 -1.17; Al -1.55 1.51 1.61; Al 1.55 1.51 1.61; Al 1.53 -1.56 1.59; Al -1.53 -1.56 1.59; Ru 0.00 3.06 0.36; Ru 3.08 -0.03 0.38; Ru -3.08 -0.03 0.38; Ru 0.00 -3.10 0.36; Al 0.00 -0.03 3.22"}, "the highest saddle, in r²SCAN": {"on a hop in which": "an atom of Ru moves 3.08 Å", "that atom's nearest atoms' distances, Å": {"Al": [2.36, 2.36, 2.42, 2.42], "Mo": [2.74]}, "guest's nearest atoms' distances, Å": {"Al": [2.59, 2.59, 2.62, 2.62, 2.77, 2.77, 2.79, 2.79], "Ru": [2.74, 3.08, 3.14, 3.17, 3.17]}, "guest's moment, μB": 0.0, "relaxation volume, Å³": 8.8, "atoms around the guest (x y z from it, Å)": "Al 1.72 -1.71 -0.92; Al -1.72 -1.71 -0.92; Al 1.86 1.65 -0.81; Al -1.87 1.65 -0.81; Ru 0.00 1.43 -2.34; Al 1.50 1.48 1.80; Al -1.50 1.48 1.80; Al 1.50 -1.53 1.79; Al -1.50 -1.53 1.79; Ru 0.00 3.04 0.50; Ru 0.00 -3.09 0.56; Ru 3.11 -0.03 0.60; Ru -3.11 -0.03 0.60; Al 0.00 -0.03 3.48"}, "path": {"about": "Energies here are r²SCAN's with the quicker settings, over form A, which is the lowest with the final ones. These hops can be repeated without end, and each round advances the guest by 3.08 Å along [0 1 0] on average.", "forms": {"A": {"energy, eV": 0.0, "form": "The guest is on a site of Ru, 0.34 Å from its centre. Empty site: Ru (4.1 Å from the guest)."}, "B": {"energy, eV": 0.12, "form": "The guest is on a site of Ru, 0.54 Å from its centre. Empty site: Ru (2.5 Å from the guest)."}, "C": {"energy, eV": 0.16, "form": "The guest is on a site of Ru, 0.33 Å from its centre. Empty site: Ru (3.1 Å from the guest)."}}, "hops": [{"from": "A", "to": "B", "in which": "an atom of Ru moves 3.08 Å", "top, eV": 3.08}, {"from": "B", "to": "A", "in which": "an atom of Ru moves 3.08 Å", "top, eV": 3.08}, {"from": "A", "to": "C", "in which": "an atom of Ru moves 3.03 Å", "top, eV": 2.27}, {"from": "C", "to": "C", "in which": "the guest moves 3.16 Å", "top, eV": 2.45}, {"from": "C", "to": "A", "in which": "an atom of Ru moves 3.03 Å", "top, eV": 2.27}]}, "notes_on_the_results": {"doubts": ["A host atom's hop limits the path, and atoms can take wrong sites well under its top. Cycles with two host atoms on wrong sites weren't tried, so the barrier is an upper bound."]}, "run_times": ["r²SCAN relaxation of the perfect supercell, in our DFT code (125 atoms): 48 s on 16 vCPUs (AMD EPYC).", "r²SCAN single points at the full cutoff, on the fine mesh with a search for lower electronic states, and on the coarse mesh, in our DFT code, 7 runs (124 to 125 atoms): 27 to 36 s each on one H100.", "single points in PBEsol, RPBE, optB86b-vdW, in our DFT code, 4 runs (124 to 125 atoms): 10 to 36 s each on one H100.", "relaxations of a reference crystal or molecule in each functional, in our DFT code, 8 runs (1 to 5 atoms): 5 to 53 s each on 8 vCPUs (AMD EPYC).", "a search for forms and paths with the learned potential PET-MAD-S 1.6, which only proposes structures (124 atoms): 1,248 s on 8 vCPUs (AMD EPYC).", "a stretch of the search for the lowest path, which is many r²SCAN relaxations and elastic bands, in our DFT code (124 atoms): 556 s on one H100.", "a search for single sites' forms with the learned potential PET-MAD-S 1.6, which only proposes structures, 2 runs (124 to 125 atoms): 159 to 248 s each on 4 vCPUs (AMD EPYC, Intel Xeon).", "r²SCAN relaxations of one site, in our DFT code, 2 runs (124 to 125 atoms): 99 to 369 s each on 8 vCPUs (AMD EPYC, AMD EPYC 9755)."]}